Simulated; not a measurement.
{"material": "amorphous SiO₂/largely crystalline HfO₂ with an oxide layer of 75% Nb and 25% Ta", "family": "dipole layers between amorphous silica and largely crystalline hafnia", "design": {"dopant": "Ta", "codopant": "Nb", "share": 75}, "added_cations_1e14_per_cm2": {"Nb": 5.44, "Ta": 1.81}, "method": "Learned potentials made this structure. NEP89 quenched the two films, and PET-MAD relaxed them, and then, with every mass set to 25 u, melted the middle of the stack at 5000 K, held it at 3200 K for 4.5 ps, cooled it to 1400 K in 9 ps and then to 100 K, and relaxed it. r²SCAN at 500 eV (PAW, Γ point, dipole correction) then relaxed it for up to 12 steps, towards 0.12 eV/Å. Atoms tagged 0 stayed where the potentials put them, and those tagged 2 moved as one body. The undoped stacks' and crystalline oxides' values were calculated beforehand in the DFT code, with the same PAW files. A threshold shift is the vacuum step of a blank, which is the same stack with a layer of HfO₂, less this stack's.", "check_against_measurements": "This method missed its check: for six elements, differences between mean shifts were 0.32 V off, where 0.25 was allowed and predicting no change gives 0.44. That supports a large change's direction, and not its size. The other quantities are unchecked. No measured shift was compared for Nb.", "limits": "There is no silicon channel, gate metal or fixed charge, and the layer was put at the interface by hand. The potentials have no explicit long-range electrostatics. PET-MAD's energies favour large dipoles more than r²SCAN's do, so it probably exaggerates differences between layers. The slab's free faces can set its gap. The melt's height is fixed by an assumed volume for each oxide, which the added thickness mostly repeats.", "note": "This is one small glass. Its step scatters from glass to glass by 0.6 to 1.2 V, depending on the layer, so only the mean of many is a prediction. A state's shares are as the DFT code divides it among the atoms, and another division would give other shares.", "zero_of_the_shifts": "The blank only adds HfO₂ to HfO₂, which should shift nothing, yet its vacuum step lies 0.26 ± 0.05 V from that of the stack with no layer, for an unknown cause. So the zero of these shifts is unsure by about that much, and those from the blank were mostly more negative than the measured ones.", "threshold_shift_of_all_cells_V": {"mean": -0.292, "standard_error": 0.065, "cells": 128, "mean_from_the_stack_with_no_layer": -0.027}, "r2SCAN": {"vacuum_step_hafnia_less_silica_eV": -1.703, "slab_gap_eV": 3.381, "highest_filled_state_shares": {"O": 0.94, "Si": 0.0, "Hf": 0.05, "Nb": 0.01, "Ta": 0.0}, "lowest_empty_state_shares": {"O": 0.32, "Si": 0.0, "Hf": 0.05, "Nb": 0.6, "Ta": 0.02}, "threshold_shift_V": 0.086, "largest_force_left_eV_per_angstrom": 0.1, "dopants": {"Nb": {"effective_coordination_number": 4.34, "oxygen_bond_angstrom": 1.897, "share_of_its_oxygens_on_Si": 0.29, "share_of_its_oxygens_on_Hf": 0.46}, "Ta": {"effective_coordination_number": 5.61, "oxygen_bond_angstrom": 1.968, "share_of_its_oxygens_on_Si": 0.17, "share_of_its_oxygens_on_Hf": 0.58}}, "Si_O_Si_bridges": 42, "oxygens_on_one_Si": 12, "O_O_bonds": 0}, "structure_from_the_learned_potentials": {"cell_angstrom": [10.5, 10.5, 30.0], "elements": "O O O O Si O Si O O O O O Si O O Si Si Si O Si Si O O O Si O Si O O Si O O O Si O O O O O Si Si O O Si O O O O O Si Si O O O O O O Si Si O Si O O O Si Si O O Si O O Si O O Hf Hf O O O O O O O O O Hf Hf O Hf O Hf Hf Hf Hf O O Hf O Hf O O O O O O O O Hf Hf O Hf Hf Hf O O O Hf O O O O O O Hf O Hf O O O O O O Hf Hf O O O Hf O O O O Hf Hf O Nb Nb Nb O O O Ta O Ta O Nb O O O O O O Nb O O O Nb O O O O O", "tags": "1011000011011110101110010000111011011111000100010111010000001110010100101121121211222112121112222122121112122222112222212112111112122121111222121111111111111111111111111111", "positions_angstrom": [[5.093, 6.21, 10.294], [8.443, 6.073, 7.866], [5.817, 4.44, 12.073], [6.213, 0.225, 12.199], [9.724, 2.888, 8.347], [2.887, 0.908, 8.052], [4.263, 3.494, 7.019], [10.034, 6.24, 5.856], [0.683, 8.933, 10.252], [8.872, 3.33, 11.559], [4.219, 4.968, 6.352], [10.169, 6.531, 10.244], [3.395, 1.833, 9.316], [2.812, 4.831, 10.269], [7.051, 6.832, 15.03], [7.697, 0.242, 5.877], [9.87, 4.065, 12.607], [8.454, 5.959, 6.232], [6.923, 1.981, 10.4], [4.538, 4.196, 13.075], [2.25, 3.655, 11.222], [3.634, 6.554, 8.214], [2.22, 6.694, 6.05], [0.865, 4.178, 11.903], [1.938, 1.7, 6.965], [7.77, 4.581, 5.642], [6.352, 8.117, 6.136], [4.83, 7.526, 5.992], [7.689, 5.386, 10.185], [6.013, 0.648, 10.627], [6.881, 6.816, 12.157], [3.028, 2.708, 6.263], [8.899, 8.806, 9.025], [9.071, 5.65, 9.334], [8.655, 2.882, 7.16], [9.363, 1.821, 9.485], [3.359, 8.302, 14.446], [4.834, 3.49, 14.476], [2.19, 2.302, 10.318], [8.496, 1.951, 10.827], [7.491, 9.409, 8.52], [9.236, 10.458, 5.433], [0.541, 7.594, 7.951], [0.955, 7.416, 10.813], [6.641, 9.567, 5.404], [3.904, 3.24, 8.612], [10.012, 4.357, 8.982], [6.583, 9.904, 9.759], [6.643, 8.289, 7.719], [3.557, 6.177, 9.779], [6.379, 5.672, 11.136], [10.301, 10.426, 19.02], [7.672, 0.173, 7.511], [1.046, 7.332, 12.433], [0.144, 10.117, 7.718], [0.609, 8.67, 5.549], [5.844, 3.1, 6.848], [0.024, 8.908, 8.799], [0.727, 7.261, 6.35], [7.322, 1.73, 5.325], [7.734, 0.058, 12.845], [8.758, 0.596, 11.677], [2.533, 7.262, 10.415], [1.306, 0.767, 5.793], [0.179, 10.134, 6.088], [2.952, 9.361, 15.671], [0.671, 2.4, 7.766], [7.992, 1.053, 14.081], [3.73, 6.478, 6.617], [7.495, 7.1, 5.59], [4.508, 1.019, 10.164], [7.357, 3.101, 6.231], [7.561, 5.355, 20.229], [1.754, 3.192, 18.649], [7.423, 7.19, 24.247], [0.804, 3.62, 20.508], [2.686, 7.608, 19.652], [8.571, 1.94, 24.675], [7.621, 7.518, 18.789], [8.897, 3.691, 22.862], [3.744, 9.061, 17.043], [7.8, 8.916, 20.864], [3.32, 5.436, 24.673], [0.923, 3.687, 22.669], [0.884, 8.939, 24.628], [3.686, 2.105, 15.627], [0.925, 0.394, 20.596], [8.572, 8.938, 24.675], [6.251, 3.577, 20.464], [6.171, 3.692, 22.663], [3.954, 9.068, 19.019], [3.545, 1.906, 19.324], [1.056, 6.962, 20.65], [7.423, 3.69, 24.249], [3.326, 8.944, 24.672], [6.13, 8.941, 24.616], [4.762, 8.942, 23.142], [10.248, 5.403, 21.087], [10.014, 8.94, 23.153], [3.325, 1.94, 24.671], [5.243, 0.354, 18.912], [3.642, 3.69, 22.854], [6.44, 9.057, 16.618], [0.027, 8.926, 20.986], [2.67, 10.411, 19.669], [3.647, 7.191, 22.862], [10.418, 5.857, 17.069], [4.762, 1.942, 23.142], [7.426, 0.189, 24.248], [0.881, 1.942, 24.63], [10.014, 1.941, 23.154], [2.176, 3.689, 24.252], [6.556, 0.296, 20.591], [5.289, 5.377, 16.916], [8.895, 7.193, 22.857], [6.126, 5.441, 24.619], [2.176, 7.19, 24.253], [6.173, 7.189, 22.661], [0.925, 7.193, 22.668], [5.095, 5.596, 20.956], [3.646, 0.193, 22.855], [2.467, 5.54, 17.674], [2.265, 3.51, 15.776], [2.18, 0.19, 24.254], [4.96, 1.883, 20.984], [6.419, 7.256, 20.528], [1.512, 6.279, 15.062], [10.2, 1.958, 21.046], [7.445, 2.016, 20.716], [0.878, 5.444, 24.62], [5.141, 7.221, 18.779], [8.568, 5.443, 24.672], [4.759, 5.44, 23.144], [3.705, 5.642, 19.171], [6.13, 1.943, 24.616], [5.116, 8.912, 20.859], [2.216, 5.238, 20.505], [6.507, 7.126, 17.063], [10.052, 7.151, 19.299], [8.898, 0.19, 22.863], [0.924, 0.189, 22.673], [6.173, 0.189, 22.662], [6.673, 0.363, 17.264], [10.01, 5.443, 23.148], [9.678, 7.616, 14.693], [8.913, 5.591, 18.867], [0.073, 7.602, 16.253], [1.18, 4.167, 17.115], [3.366, 3.315, 12.357], [9.422, 8.566, 17.323], [5.637, 2.069, 16.484], [8.894, 2.374, 15.269], [7.628, 3.727, 15.369], [9.119, 9.015, 19.315], [6.957, 3.342, 18.459], [6.384, 3.872, 16.817], [9.185, 5.492, 13.044], [8.33, 1.175, 16.623], [10.222, 3.066, 16.442], [10.016, 3.024, 13.824], [3.199, 0.297, 14.987], [3.787, 5.68, 13.225], [8.106, 7.109, 13.585], [1.401, 8.955, 15.995], [7.71, 10.335, 18.893], [7.806, 5.494, 17.321], [2.432, 6.874, 13.692], [3.294, 1.538, 17.416], [2.179, 2.08, 20.8], [8.025, 8.996, 13.186], [4.515, 3.738, 19.2], [9.947, 4.096, 18.934]]}, "structure_after_r2SCAN": {"cell_angstrom": [10.5, 10.5, 30.0], "elements": "O O O O Si O Si O O O O O Si O O Si Si Si O Si Si O O O Si O Si O O Si O O O Si O O O O O Si Si O O Si O O O O O Si Si O O O O O O Si Si O Si O O O Si Si O O Si O O Si O O Hf Hf O O O O O O O O O Hf Hf O Hf O Hf Hf Hf Hf O O Hf O Hf O O O O O O O O Hf Hf O Hf Hf Hf O O O Hf O O O O O O Hf O Hf O O O O O O Hf Hf O O O Hf O O O O Hf Hf O Nb Nb Nb O O O Ta O Ta O Nb O O O O O O Nb O O O Nb O O O O O", "tags": "1011000011011110101110010000111011011111000100010111010000001110010100101121121211222112121112222122121112122222112222212112111112122121111222121111111111111111111111111111", "positions_angstrom": [[5.094, 6.246, 10.308], [8.443, 6.073, 7.866], [5.796, 4.421, 12.033], [6.24, 0.232, 12.212], [9.724, 2.888, 8.347], [2.887, 0.908, 8.052], [4.263, 3.494, 7.019], [10.034, 6.24, 5.856], [0.687, 8.938, 10.25], [8.871, 3.338, 11.573], [4.219, 4.968, 6.352], [10.16, 6.541, 10.252], [3.401, 1.831, 9.316], [2.837, 4.826, 10.26], [7.108, 6.864, 15.044], [7.697, 0.242, 5.877], [9.892, 4.07, 12.6], [8.454, 5.959, 6.232], [6.935, 1.979, 10.409], [4.532, 4.217, 13.057], [2.257, 3.659, 11.211], [3.634, 6.554, 8.214], [2.22, 6.694, 6.05], [0.869, 4.192, 11.87], [1.938, 1.7, 6.965], [7.77, 4.581, 5.642], [6.352, 8.117, 6.136], [4.83, 7.526, 5.992], [7.681, 5.387, 10.18], [6.024, 0.648, 10.639], [6.885, 6.772, 12.198], [3.028, 2.708, 6.263], [8.898, 8.805, 9.027], [9.069, 5.65, 9.335], [8.655, 2.882, 7.16], [9.367, 1.83, 9.492], [3.42, 8.368, 14.425], [4.877, 3.542, 14.462], [2.195, 2.298, 10.317], [8.506, 1.959, 10.837], [7.491, 9.409, 8.52], [9.236, 10.458, 5.433], [0.541, 7.594, 7.951], [0.952, 7.424, 10.825], [6.641, 9.567, 5.404], [3.904, 3.24, 8.612], [10.012, 4.357, 8.982], [6.588, 9.906, 9.763], [6.643, 8.289, 7.719], [3.563, 6.186, 9.78], [6.376, 5.669, 11.132], [10.385, 10.496, 19.03], [7.672, 0.173, 7.511], [1.059, 7.373, 12.449], [0.144, 10.117, 7.718], [0.609, 8.67, 5.549], [5.844, 3.1, 6.848], [0.024, 8.908, 8.799], [0.727, 7.261, 6.35], [7.322, 1.73, 5.325], [7.762, 0.069, 12.858], [8.777, 0.606, 11.686], [2.524, 7.251, 10.421], [1.306, 0.767, 5.793], [0.179, 10.134, 6.088], [2.999, 9.408, 15.656], [0.671, 2.4, 7.766], [8.017, 1.057, 14.105], [3.73, 6.478, 6.617], [7.495, 7.1, 5.59], [4.519, 1.03, 10.172], [7.357, 3.101, 6.231], [7.638, 5.428, 20.238], [1.807, 3.246, 18.662], [7.526, 7.267, 24.27], [0.885, 3.693, 20.523], [2.763, 7.684, 19.666], [8.674, 2.018, 24.698], [7.694, 7.592, 18.812], [9.0, 3.769, 22.885], [3.776, 9.106, 17.04], [7.89, 8.984, 20.893], [3.424, 5.514, 24.695], [1.026, 3.765, 22.692], [0.987, 9.017, 24.65], [3.76, 2.157, 15.632], [1.008, 0.468, 20.61], [8.676, 9.016, 24.698], [6.343, 3.65, 20.476], [6.275, 3.77, 22.685], [4.03, 9.141, 19.015], [3.63, 1.978, 19.345], [1.142, 7.042, 20.674], [7.527, 3.768, 24.271], [3.43, 9.021, 24.694], [6.234, 9.019, 24.639], [4.866, 9.02, 23.165], [10.335, 5.484, 21.108], [10.118, 9.018, 23.176], [3.429, 2.018, 24.694], [5.318, 0.422, 18.913], [3.746, 3.768, 22.877], [6.502, 9.124, 16.636], [0.106, 9.0, 21.01], [2.751, 10.484, 19.687], [3.75, 7.268, 22.885], [10.501, 5.922, 17.104], [4.866, 2.02, 23.164], [7.529, 0.266, 24.271], [0.985, 2.019, 24.653], [10.117, 2.019, 23.177], [2.279, 3.766, 24.275], [6.633, 0.366, 20.602], [5.39, 5.429, 16.903], [8.999, 7.271, 22.88], [6.229, 5.518, 24.642], [2.279, 7.268, 24.276], [6.276, 7.266, 22.683], [1.028, 7.27, 22.691], [5.176, 5.684, 20.983], [3.749, 0.27, 22.878], [2.565, 5.586, 17.681], [2.331, 3.561, 15.784], [2.284, 0.267, 24.276], [5.05, 1.948, 20.998], [6.495, 7.332, 20.543], [1.595, 6.352, 15.089], [10.292, 2.032, 21.067], [7.526, 2.086, 20.73], [0.982, 5.522, 24.643], [5.217, 7.288, 18.787], [8.672, 5.52, 24.694], [4.863, 5.517, 23.167], [3.78, 5.714, 19.192], [6.233, 2.021, 24.638], [5.197, 8.99, 20.867], [2.288, 5.312, 20.511], [6.586, 7.188, 17.076], [10.14, 7.228, 19.321], [9.002, 0.268, 22.885], [1.028, 0.267, 22.696], [6.277, 0.267, 22.685], [6.759, 0.429, 17.264], [10.113, 5.521, 23.17], [9.72, 7.632, 14.707], [9.003, 5.663, 18.877], [0.132, 7.653, 16.247], [1.26, 4.231, 17.12], [3.352, 3.327, 12.368], [9.49, 8.615, 17.339], [5.721, 2.126, 16.475], [8.985, 2.384, 15.274], [7.722, 3.74, 15.377], [9.2, 9.087, 19.327], [7.043, 3.399, 18.476], [6.479, 3.92, 16.827], [9.229, 5.497, 13.056], [8.444, 1.196, 16.645], [10.285, 3.151, 16.439], [10.079, 3.017, 13.806], [3.242, 0.363, 15.006], [3.804, 5.708, 13.212], [8.141, 7.117, 13.582], [1.442, 9.02, 15.961], [7.778, 10.395, 18.904], [7.894, 5.561, 17.333], [2.48, 6.935, 13.686], [3.389, 1.632, 17.431], [2.266, 2.16, 20.817], [8.054, 9.001, 13.182], [4.604, 3.814, 19.228], [9.996, 4.151, 18.968]]}, "run_times": ["melt and quench of 2 cells with the learned potential PET-MAD, 64 runs (172 atoms): 2,526 to 6,703 s each on 4 vCPUs (AMD EPYC, Intel Xeon).", "r²SCAN relaxation, 128 runs (172 atoms): 105 to 1,336 s each on 16 vCPUs (AMD EPYC, Intel Xeon).", "HSE06 single point, 4 runs (172 atoms): 536 to 884 s each on 16 vCPUs (AMD EPYC)."]}